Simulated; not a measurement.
{"formula": "Li2FeSiO4", "space_group": "P2_1/c", "property": "phonon spectrum", "method": {"name": "harmonic phonons by finite displacements in r²SCAN+U", "program": "The DFT code for the forces and phonopy 4.13 for the interpolation, with our own scripts for the force constants and sums", "known_error": "In our tests of r²SCAN on magnetic insulators, mostly with a U, the highest optical frequency at Γ, without any longitudinal shift, was typically 1% from the measured one and at worst 35% (17 crystals), and the entropy, which lacks the spins' part, up to 22% too low (4)."}, "notes": ["The force constants are from frozen waves at 8 distinct wavevectors, on a superlattice that is at least 10 Å across.", "Its magnetic state has less symmetry than its space group, as has any distortion that comes with it, which can split modes, and where it makes two kinds of one named point, the softer is listed.", "The LO–TO splitting is from Born charges and ε∞ found by perturbation theory with PBEsol+U, on the crystal as relaxed in PBEsol+U, with a U of 3.5 eV on Fe, so the longitudinal modes and the highest frequency are less sure than the rest.", "The optical frequencies at Γ are without the shift of the longitudinal modes.", "The sums over the modes are given whether or not the crystal survives to each temperature, and leave out anharmonicity, thermal expansion and the spins' part.", "An instability between the calculated wavevectors could be missed, as could a weak one to a uniform strain.", "The Debye temperature is that of a Debye spectrum with the same mean frequency, and can lie far from the usual one, which rests on the sound waves.", "The dispersion's lines are in the reciprocal axes of the conventional cell, and run from Γ up to the wave that doubles the primitive cell. A point with * is interpolated, which is least sure for the lowest branches, and can make a real mode imaginary. At ζ = 0 the longitudinal modes have their shift for that direction. The moments make some equivalent directions unlike. Each line is only one of those, and its indices don't say which. Only the lowest and the highest modes are listed, and … stands for the rest.", "Wavevectors q are in the reciprocal axes of the conventional cell.", "The remaining notes are on the crystal's structure and ground state.", "In our tests on oxides, the gap in r²SCAN with a U missed measured ones by 0.5 eV on average, and was about as often too wide as too narrow.", "r²SCAN+U can choose the wrong magnetic order, or give one to a crystal that really has none."], "caution": "The crystal's structure or ground state is in some doubt; see the notes after the results.", "values": {"has_imaginary_modes": false, "highest_frequency_cm-1": 999, "optical_frequencies_at_gamma_cm-1": [105, 107, 107, 117, 120, 139, 143, 164, 165, 165, 169, 193, 194, 200, 210, 220, 232, 236, 242, 247, 250, 268, 274, 278, 280, 306, 319, 322, 322, 324, 342, 349, 357, 361, 370, 380, 385, 392, 397, 399, 404, 405, 411, 414, 422, 424, 433, 435, 438, 440, 450, 450, 452, 466, 468, 469, 479, 487, 491, 496, 500, 501, 503, 514, 526, 526, 526, 527, 542, 557, 557, 562, 566, 588, 599, 600, 623, 837, 840, 843, 848, 876, 881, 882, 882, 889, 893, 898, 899, 907, 936, 965, 971], "highest_longitudinal_frequency_at_gamma_cm-1": 999, "frequencies_at_zone_boundary_cm-1": {"q = (1/2, 0, 1/2)": [69, 69, 73, 73, 113, 113, 133, 133, 140, 140, 165, 165, 172, 172, 179, 179, 208, 209, 220, 220, 230, 230, 246, 246, 265, 265, 277, 277, 313, 313, 320, 320, 339, 339, 358, 358, 368, 368, 378, 378, 392, 392, 400, 400, 414, 414, 419, 419, 426, 426, 440, 440, 450, 450, 457, 457, 466, 466, 476, 476, 481, 481, 498, 498, 511, 511, 523, 523, 531, 531, 544, 544, 557, 557, 572, 572, 596, 596, 629, 629, 840, 840, 844, 844, 882, 882, 883, 883, 893, 893, 897, 897, 940, 940, 992, 992], "q = (0, 0, 1/2)": [71, 71, 78, 78, 114, 114, 126, 126, 142, 142, 158, 158, 175, 175, 191, 191, 202, 202, 211, 211, 228, 228, 250, 250, 259, 259, 281, 281, 317, 317, 323, 323, 337, 337, 346, 346, 377, 377, 389, 389, 390, 390, 402, 402, 416, 416, 419, 419, 428, 428, 430, 430, 450, 450, 461, 461, 474, 474, 475, 475, 483, 483, 497, 497, 510, 510, 522, 522, 529, 529, 542, 542, 556, 556, 575, 575, 593, 593, 622, 622, 839, 839, 846, 846, 882, 882, 887, 887, 891, 891, 900, 900, 941, 941, 987, 987], "q = (1/2, 0, 0)": [83, 87, 98, 99, 100, 102, 107, 121, 126, 127, 159, 162, 185, 187, 191, 193, 200, 211, 216, 218, 230, 232, 237, 256, 256, 259, 269, 280, 307, 316, 324, 335, 341, 344, 346, 349, 357, 376, 390, 394, 394, 394, 397, 399, 402, 404, 412, 415, 427, 434, 442, 442, 454, 454, 455, 463, 465, 469, 472, 474, 476, 484, 490, 501, 514, 517, 525, 528, 530, 530, 540, 542, 545, 560, 562, 588, 591, 595, 602, 662, 838, 839, 840, 849, 881, 882, 886, 890, 892, 894, 895, 899, 900, 983, 986, 987], "q = (0, 1/2, 1/2)": [91, 91, 106, 106, 109, 109, 128, 128, 149, 149, 158, 158, 177, 177, 187, 187, 203, 203, 208, 208, 220, 220, 231, 231, 244, 244, 268, 268, 304, 304, 314, 314, 328, 328, 356, 356, 380, 380, 383, 383, 393, 393, 399, 399, 406, 406, 428, 428, 437, 437, 441, 441, 450, 450, 456, 456, 474, 474, 481, 481, 499, 499, 500, 500, 526, 526, 532, 532, 538, 538, 546, 546, 566, 566, 569, 569, 599, 599, 602, 602, 844, 844, 848, 848, 885, 885, 893, 893, 895, 895, 919, 920, 944, 944, 961, 961], "q = (1/2, 1/2, 0)": [91, 91, 103, 103, 111, 111, 122, 122, 130, 131, 163, 163, 183, 183, 187, 187, 208, 208, 214, 214, 214, 215, 229, 229, 264, 264, 274, 274, 300, 300, 305, 305, 322, 322, 354, 354, 372, 372, 382, 382, 390, 390, 404, 404, 408, 408, 422, 422, 430, 430, 442, 442, 449, 449, 467, 467, 475, 475, 488, 488, 494, 494, 499, 499, 514, 514, 533, 533, 548, 548, 550, 550, 564, 564, 573, 573, 589, 589, 611, 611, 843, 843, 848, 848, 883, 883, 889, 889, 893, 893, 926, 926, 932, 932, 972, 972], "q = (0, 1/2, 0)": [91, 91, 97, 97, 101, 102, 111, 111, 122, 122, 181, 181, 183, 183, 198, 198, 211, 211, 212, 212, 220, 220, 234, 234, 243, 243, 252, 252, 308, 308, 318, 318, 335, 335, 356, 356, 376, 376, 381, 381, 392, 392, 402, 402, 406, 406, 430, 430, 438, 438, 446, 446, 452, 452, 459, 459, 473, 473, 482, 482, 489, 489, 503, 503, 510, 510, 518, 518, 540, 540, 549, 549, 567, 567, 572, 572, 602, 602, 605, 605, 841, 841, 851, 851, 886, 886, 891, 891, 907, 907, 913, 913, 937, 937, 962, 962], "q = (1/2, 1/2, 1/2)": [94, 94, 100, 100, 115, 115, 116, 116, 146, 146, 158, 158, 190, 190, 191, 191, 201, 201, 206, 206, 227, 227, 227, 227, 255, 255, 257, 257, 311, 311, 312, 312, 324, 324, 346, 346, 378, 378, 378, 378, 394, 394, 401, 401, 409, 409, 431, 431, 434, 434, 442, 442, 458, 458, 460, 460, 471, 471, 481, 481, 487, 487, 507, 507, 520, 520, 526, 526, 538, 538, 554, 554, 568, 568, 569, 569, 595, 595, 607, 607, 844, 844, 848, 848, 885, 885, 889, 889, 907, 907, 911, 911, 941, 941, 963, 963]}, "dispersion_cm-1": {"(ζ, 0, 0)": {"ζ = 0": [0, 0, 0, 105, 107, 107, 117, 120, 139, 143, 164, 165, 165, 169, 193, 194, 207, "…", 907, 935, 965, 971, 997], "ζ = 1/4*": [51, 54, 96, 98, 109, 110, 122, 131, 135, 147, 155, 158, 165, 181, 182, "…", 898, 931, 958, 984, 996], "ζ = 1/2": [83, 87, 98, 99, 100, 102, 107, 121, 126, 127, 159, 162, 185, 187, 191, "…", 899, 900, 983, 986, 987]}, "(0, ζ, 0)": {"ζ = 0": [0, 0, 0, 106, 107, 107, 117, 120, 139, 143, 165, 165, 165, 169, 194, 200, 201, 210, "…", 907, 936, 965, 971, 978], "ζ = 1/4*": [55, 65, 93, 106, 108, 111, 115, 116, 126, 138, 163, 169, 174, 181, 188, "…", 913, 936, 954, 957, 975], "ζ = 1/2": [91, 91, 97, 97, 101, 102, 111, 111, 122, 122, 181, 181, 183, 183, 198, 198, 211, 211, 212, 212, 220, 220, "…", 907, 907, 913, 913, 937, 937, 962, 962]}, "(0, 0, ζ)": {"ζ = 0": [0, 0, 0, 105, 107, 107, 117, 121, 139, 143, 164, 165, 165, 172, 193, 194, 203, "…", 907, 915, 965, 971, 986], "ζ = 1/4*": [38, 40, 74, 96, 105, 107, 119, 122, 133, 147, 162, 166, 170, 179, 189, "…", 900, 926, 955, 980, 987], "ζ = 1/2": [71, 71, 78, 78, 114, 114, 126, 126, 142, 142, 158, 158, 175, 175, 191, 191, 202, 202, "…", 887, 887, 891, 891, 901, 901, 941, 941, 987, 987]}}, "density_of_states": {"bin_width_cm-1": 50, "percent_of_modes": [0, 3, 7, 7, 8, 4, 7, 9, 11, 10, 9, 7, 2, 0, 0, 0, 4, 6, 4, 3]}, "mean_frequency_cm-1": 449, "mean_frequency_by_element_cm-1": {"Li": 434, "Fe": 197, "Si": 580, "O": 486}, "debye_temperature_of_the_mean_frequency_K": 861, "widest_gap_cm-1": 175, "branch_groups": [{"branches": 28, "range_cm-1": [0, 287], "kinetic_energy_percent": {"O": 45, "Fe": 35, "Si": 13}}, {"branches": 52, "range_cm-1": [300, 662], "kinetic_energy_percent": {"O": 48, "Li": 42}}, {"branches": 4, "range_cm-1": [837, 852], "kinetic_energy_percent": {"O": 96}}, {"branches": 12, "range_cm-1": [876, 999], "kinetic_energy_percent": {"O": 57, "Si": 43}}], "zero_point_energy_meV_per_atom": 83.5, "vibrational_free_energy_meV_per_atom": {"50 K": 83, "100 K": 82, "200 K": 76, "298 K": 64, "600 K": -6, "1000 K": -153}, "vibrational_entropy_J_per_K_mol_atoms": {"50 K": 0.7, "100 K": 3.0, "200 K": 9.1, "298 K": 15.0, "600 K": 29.0, "1000 K": 40.8}, "isochoric_heat_capacity_J_per_K_mol_atoms": {"50 K": 1.7, "100 K": 5.5, "200 K": 12.6, "298 K": 17.0, "600 K": 22.2, "1000 K": 23.9}, "isochoric_specific_heat_at_298_K_J_per_g_K": 0.841, "mean_on_site_force_constant_N_per_m": {"Li": 82, "Fe": 180, "Si": 723, "O": 283}, "rms_displacement_along_one_axis_at_298_K_Å": {"Li": 0.104, "Fe": 0.089, "Si": 0.069, "O": 0.085}, "rms_displacement_along_one_axis_at_0_K_Å": {"Li": 0.079, "Fe": 0.046, "Si": 0.042, "O": 0.056}, "rms_displacement_by_axis_at_298_K_Å": {"Li": {"a": 0.1, "b": 0.109, "c": 0.099}, "Fe": {"a": 0.085, "b": 0.095, "c": 0.094}, "Si": {"a": 0.068, "b": 0.07, "c": 0.072}, "O": {"a": 0.082, "b": 0.089, "c": 0.086}}}, "structure": {"cell": {"a": 8.213, "b": 5.013, "c": 10.598, "beta": 130.09}, "sites": [["Li", "4e", 0.0016, 0.1921, 0.0863], ["Li", "4e", 0.4949, 0.2083, 0.3286], ["Fe", "4e", 0.2497, 0.2001, 0.4608], ["Si", "4e", 0.2493, 0.6914, 0.2913], ["O", "4e", 0.0333, 0.7016, 0.6132], ["O", "4e", 0.2481, 0.7154, 0.9388], ["O", "4e", 0.252, 0.1346, 0.7857], ["O", "4e", 0.4582, 0.6897, 0.8222]], "relaxed_in": "r²SCAN+U (U = 2.5 eV on Fe)", "starting_structure": "a calculated one from the Materials Project"}, "ground_state": {"method": "r²SCAN+U", "program": "dft", "energy_above_hull_meV_per_atom": 0, "magnetic_order": "antiferromagnetic"}, "notes_on_the_results": {"notes": ["The zone's boundary is listed only where a wave doubles the cell. The softest mode there has 40% of its kinetic energy on Fe, 38% on O and 15% on Si.", "The forces are those of its calculated antiferromagnetic order at 0 K.", "The remaining notes are on the crystal's structure and ground state.", "The lowest calculated mixture of competing phases rests on the fitted energy of Fe, with which that metal's compounds are usually off by 0.1 eV for each of its atoms, and seldom by over 0.3. Alloys and other metal-rich compounds of Fe are left out in r²SCAN+U, and one of them might lower the mixture."]}, "run_times": {"this_property": ["r²SCAN+U single point, 433 runs (spin-polarised): from 42 s (64 atoms, 32 k-points) to 8.6 min (128 atoms, 16 k-points) on 16 vCPUs, summing to 29 h.", "PBEsol+U single point, 3 runs (64 atoms, spin-polarised): from 30 s (18 k-points) to 80 s (72 k-points) on 16 vCPUs (Intel Xeon), summing to 2.5 min.", "PBEsol+U search for the lowest filling of the orbitals (64 atoms, 6 k-points, spin-polarised, light settings): 83 s on 16 vCPUs (Intel Xeon).", "PBEsol+U relaxation (64 atoms, 18 k-points, spin-polarised, 6 steps): 36 s on 16 vCPUs (Intel Xeon).", "PBEsol+U single point with band energies, 2 runs (64 atoms, 72 k-points, spin-polarised): 60 s (bands at 29 k-points) and 1.9 min (bands at 69 k-points) on 16 vCPUs (Intel Xeon).", "PBEsol+U DFPT permittivity and Born charges with their ground state (64 atoms, 30 k-points, further k-points of its own for the field's response, spin-polarised): 9.9 min on 16 vCPUs (Intel Xeon).", "phonopy, phonon spectrum and thermal properties from given force constants (32 atoms): 16 s on 4 vCPUs (AMD EPYC).", "phonopy, phonon density of states from given force constants (32 atoms): 7 s on 4 vCPUs (AMD EPYC).", "phonopy, phonon dispersion from given force constants (32 atoms): 2 s on 4 vCPUs (AMD EPYC).", "Together these used 461 vCPU-hours."]}}